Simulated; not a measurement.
{"material": "amorphous SiO₂/largely crystalline HfO₂ with an oxide layer of 75% Ge and 25% B", "family": "dipole layers between amorphous silica and largely crystalline hafnia", "design": {"dopant": "Ge", "codopant": "B", "share": 25}, "added_cations_1e14_per_cm2": {"B": 1.81, "Ge": 5.44}, "method": "Learned potentials made this structure. NEP89 quenched the two films, and PET-MAD relaxed them, and then, with every mass set to 25 u, melted the middle of the stack at 5000 K, held it at 3200 K for 4.5 ps, cooled it to 1400 K in 9 ps and then to 100 K, and relaxed it. r²SCAN at 500 eV (PAW, Γ point, dipole correction) then relaxed it for up to 12 steps, towards 0.12 eV/Å. Atoms tagged 0 stayed where the potentials put them, and those tagged 2 moved as one body. The undoped stacks' and crystalline oxides' values were calculated beforehand in the DFT code, with the same PAW files. A threshold shift is the vacuum step of a blank, which is the same stack with a layer of HfO₂, less this stack's.", "check_against_measurements": "This method missed its check: for six elements, differences between mean shifts were 0.32 V off, where 0.25 was allowed and predicting no change gives 0.44. That supports a large change's direction, and not its size. The other quantities are unchecked. No measured shift was compared for B. No measured shift was compared for Ge.", "limits": "There is no silicon channel, gate metal or fixed charge, and the layer was put at the interface by hand. The potentials have no explicit long-range electrostatics. PET-MAD's energies favour large dipoles more than r²SCAN's do, so it probably exaggerates differences between layers. The slab's free faces can set its gap. The melt's height is fixed by an assumed volume for each oxide, which the added thickness mostly repeats.", "note": "This is one small glass. Its step scatters from glass to glass by 0.6 to 1.2 V, depending on the layer, so only the mean of many is a prediction. A state's shares are as the DFT code divides it among the atoms, and another division would give other shares.", "zero_of_the_shifts": "The blank only adds HfO₂ to HfO₂, which should shift nothing, yet its vacuum step lies 0.26 ± 0.05 V from that of the stack with no layer, for an unknown cause. So the zero of these shifts is unsure by about that much, and those from the blank were mostly more negative than the measured ones. This layer's mean shift is negative from the blank and positive from the stack with no layer, so the calculation doesn't show which way it moves a threshold.", "threshold_shift_of_all_cells_V": {"mean": -0.161, "standard_error": 0.087, "cells": 124, "mean_from_the_stack_with_no_layer": 0.099}, "r2SCAN": {"vacuum_step_hafnia_less_silica_eV": -2.131, "slab_gap_eV": 4.344, "highest_filled_state_shares": {"Si": 0.0, "O": 0.94, "Hf": 0.04, "Ge": 0.01, "B": 0.0}, "lowest_empty_state_shares": {"Si": 0.0, "O": 0.42, "Hf": 0.54, "Ge": 0.04, "B": 0.0}, "threshold_shift_V": 1.17, "largest_force_left_eV_per_angstrom": 0.084, "dopants": {"B": {"effective_coordination_number": 2.96, "oxygen_bond_angstrom": 1.375, "share_of_its_oxygens_on_Si": 0.0, "share_of_its_oxygens_on_Hf": 0.5}, "Ge": {"effective_coordination_number": 4.15, "oxygen_bond_angstrom": 1.78, "share_of_its_oxygens_on_Si": 0.05, "share_of_its_oxygens_on_Hf": 0.64}}, "Si_O_Si_bridges": 47, "oxygens_on_one_Si": 2, "O_O_bonds": 0}, "structure_from_the_learned_potentials": {"cell_angstrom": [10.5, 10.5, 29.0], "elements": "Si O Si O O Si Si O Si O O O O Si O Si O O O O Si O Si O O Si Si Si O O O O Si O O Si O O O Si O O O Si O Si O O O O O O O Si Si O O O O O O O Si Si Si O Si O O Si O O Hf Hf Hf Hf Hf O O O Hf Hf O Hf Hf O O O O O O Hf O O O O O O Hf Hf O Hf O O O O O O Hf O O O Hf O Hf O Hf Hf O O O O O Hf O Hf O O O O O Hf Hf O Hf Hf O O O O O O O O Ge Ge B O O Ge O O O O O O O Ge O O O O O O Ge Ge B", "tags": "11110010100100000000010111100001010100101010001010110011000111111111001122212222211122112112121211111212111212122212112122121212122112212111212211111111111111111111111", "positions_angstrom": [[7.09, 4.764, 9.053], [5.16, 2.368, 11.764], [1.358, 0.662, 11.916], [1.322, 9.555, 12.247], [0.617, 8.298, 5.722], [5.634, 7.336, 8.402], [5.491, 3.934, 11.428], [6.863, 6.361, 8.852], [10.411, 8.883, 11.75], [8.092, 10.269, 7.798], [0.619, 5.64, 5.857], [5.012, 8.042, 9.691], [3.835, 1.949, 5.231], [0.667, 4.243, 6.687], [4.625, 6.351, 7.576], [8.202, 0.136, 6.203], [4.425, 3.103, 7.473], [7.179, 9.641, 5.391], [0.771, 4.534, 8.286], [8.822, 2.155, 8.432], [4.677, 1.736, 8.311], [5.786, 4.132, 9.82], [8.435, 2.931, 7.065], [2.606, 9.188, 9.62], [6.908, 4.245, 12.192], [3.064, 5.971, 11.418], [4.13, 1.238, 11.206], [1.352, 7.004, 6.317], [7.817, 1.752, 6.08], [5.42, 7.312, 5.23], [9.778, 3.491, 6.365], [0.012, 8.791, 10.122], [3.579, 0.453, 5.874], [8.75, 2.356, 11.721], [2.006, 3.444, 6.255], [3.861, 8.756, 10.568], [9.753, 10.49, 5.723], [1.272, 7.04, 7.951], [3.447, 7.556, 11.609], [5.799, 8.831, 5.796], [4.496, 10.13, 11.216], [2.869, 7.014, 5.769], [2.791, 1.365, 12.094], [7.788, 0.97, 8.846], [6.238, 1.427, 8.635], [0.658, 9.84, 6.219], [8.339, 4.447, 10.042], [2.009, 0.063, 5.664], [0.124, 6.075, 10.229], [0.725, 9.852, 7.828], [7.866, 0.411, 10.328], [9.296, 9.975, 12.173], [3.978, 0.544, 7.452], [3.627, 3.347, 6.077], [0.145, 5.965, 11.845], [0.971, 0.68, 10.295], [5.976, 8.555, 7.389], [4.214, 4.76, 5.478], [7.401, 4.099, 7.588], [1.697, 5.663, 12.275], [10.165, 7.424, 12.396], [3.846, 1.728, 9.689], [8.41, 3.942, 11.595], [1.23, 5.866, 9.085], [8.348, 0.768, 11.823], [4.279, 4.959, 11.822], [1.097, 9.774, 9.404], [9.589, 4.817, 12.313], [4.566, 9.791, 5.313], [4.319, 6.324, 5.973], [0.38, 1.421, 12.974], [2.666, 5.731, 9.841], [6.861, 4.501, 22.238], [9.449, 2.748, 23.337], [4.198, 9.75, 23.33], [6.756, 10.334, 14.656], [9.451, 9.747, 23.334], [8.302, 1.001, 23.762], [5.452, 6.248, 21.754], [2.73, 6.25, 21.949], [1.615, 4.501, 22.241], [5.416, 6.028, 19.541], [8.492, 4.435, 16.022], [0.195, 2.814, 19.522], [9.448, 6.246, 23.336], [5.492, 4.503, 23.713], [9.21, 8.437, 19.242], [4.704, 2.065, 17.771], [0.242, 8.002, 23.703], [3.031, 4.726, 17.134], [8.247, 6.391, 18.36], [1.615, 8.001, 22.233], [1.362, 1.018, 20.143], [8.3, 4.501, 23.765], [5.861, 5.102, 17.653], [0.241, 4.496, 23.711], [9.542, 1.02, 19.013], [6.861, 1.459, 16.014], [2.373, 8.01, 18.371], [2.853, 0.899, 18.492], [3.828, 9.38, 18.681], [6.864, 7.995, 22.235], [0.661, 6.238, 18.11], [2.728, 2.752, 21.953], [6.688, 1.025, 20.261], [4.227, 4.166, 19.748], [1.893, 7.36, 16.555], [0.203, 2.743, 21.755], [5.66, 2.625, 19.559], [7.982, 6.246, 21.943], [3.503, 6.454, 19.068], [5.449, 2.758, 21.754], [6.865, 1.0, 22.235], [2.728, 9.751, 21.942], [0.049, 9.884, 19.665], [5.491, 1.002, 23.702], [8.322, 0.949, 17.288], [5.498, 9.926, 19.697], [8.302, 7.993, 23.762], [1.436, 4.596, 20.062], [7.977, 2.752, 21.948], [3.051, 8.004, 23.76], [9.933, 3.25, 17.624], [4.198, 2.752, 23.339], [1.192, 7.981, 20.073], [1.612, 1.0, 22.235], [8.049, 9.469, 16.233], [3.051, 0.999, 23.761], [9.376, 4.484, 19.694], [0.2, 9.752, 21.749], [5.492, 8.001, 23.706], [7.536, 8.276, 17.779], [8.05, 4.385, 18.006], [3.051, 4.504, 23.77], [4.2, 6.251, 23.339], [9.986, 6.45, 19.661], [5.451, 9.746, 21.746], [6.976, 10.118, 18.338], [0.511, 5.556, 15.8], [6.69, 4.499, 20.063], [0.207, 6.246, 21.756], [1.984, 2.789, 18.483], [0.242, 0.995, 23.709], [7.974, 9.748, 21.953], [10.194, 4.01, 15.993], [4.825, 7.958, 15.55], [1.023, 6.361, 16.749], [3.444, 9.044, 15.548], [1.347, 9.844, 18.16], [4.608, 4.934, 16.365], [7.318, 2.552, 18.28], [5.943, 8.561, 14.381], [4.44, 6.273, 15.259], [6.29, 7.924, 19.873], [4.215, 1.072, 19.948], [9.622, 1.034, 15.748], [4.919, 3.52, 15.392], [0.51, 1.315, 14.732], [3.134, 0.739, 16.501], [5.712, 7.85, 17.099], [7.257, 0.63, 12.981], [1.677, 10.491, 14.84], [4.95, 0.697, 14.751], [0.8, 3.024, 15.082], [5.064, 1.885, 16.031], [2.757, 4.462, 18.854], [2.8, 10.258, 15.596]]}, "structure_after_r2SCAN": {"cell_angstrom": [10.5, 10.5, 29.0], "elements": "Si O Si O O Si Si O Si O O O O Si O Si O O O O Si O Si O O Si Si Si O O O O Si O O Si O O O Si O O O Si O Si O O O O O O O Si Si O O O O O O O Si Si Si O Si O O Si O O Hf Hf Hf Hf Hf O O O Hf Hf O Hf Hf O O O O O O Hf O O O O O O Hf Hf O Hf O O O O O O Hf O O O Hf O Hf O Hf Hf O O O O O Hf O Hf O O O O O Hf Hf O Hf Hf O O O O O O O O Ge Ge B O O Ge O O O O O O O Ge O O O O O O Ge Ge B", "tags": "11110010100100000000010111100001010100101010001010110011000111111111001122212222211122112112121211111212111212122212112122121212122112212111212211111111111111111111111", "positions_angstrom": [[7.09, 4.769, 9.044], [5.157, 2.407, 11.752], [1.351, 0.758, 11.923], [1.287, 9.669, 12.324], [0.617, 8.298, 5.722], [5.634, 7.336, 8.402], [5.486, 3.971, 11.417], [6.863, 6.361, 8.852], [10.399, 8.971, 11.798], [8.092, 10.269, 7.798], [0.619, 5.64, 5.857], [5.007, 8.055, 9.686], [3.835, 1.949, 5.231], [0.667, 4.243, 6.687], [4.625, 6.351, 7.576], [8.202, 0.136, 6.203], [4.425, 3.103, 7.473], [7.179, 9.641, 5.391], [0.771, 4.534, 8.286], [8.822, 2.155, 8.432], [4.677, 1.736, 8.311], [5.788, 4.142, 9.813], [8.435, 2.931, 7.065], [2.601, 9.225, 9.628], [6.901, 4.29, 12.185], [3.052, 6.004, 11.411], [4.131, 1.27, 11.203], [1.352, 7.004, 6.317], [7.817, 1.752, 6.08], [5.42, 7.312, 5.23], [9.778, 3.491, 6.365], [0.015, 8.869, 10.174], [3.579, 0.453, 5.874], [8.752, 2.42, 11.709], [2.006, 3.444, 6.255], [3.862, 8.784, 10.56], [9.753, 10.49, 5.723], [1.272, 7.04, 7.951], [3.429, 7.59, 11.598], [5.799, 8.831, 5.796], [4.494, 10.159, 11.217], [2.869, 7.014, 5.769], [2.802, 1.414, 12.103], [7.788, 0.97, 8.846], [6.238, 1.427, 8.635], [0.658, 9.84, 6.219], [8.343, 4.478, 10.032], [2.009, 0.063, 5.664], [0.12, 6.124, 10.226], [0.725, 9.852, 7.828], [7.889, 0.428, 10.33], [9.278, 10.064, 12.23], [3.978, 0.544, 7.452], [3.627, 3.347, 6.077], [0.138, 6.033, 11.841], [0.982, 0.734, 10.3], [5.976, 8.555, 7.389], [4.214, 4.76, 5.478], [7.401, 4.099, 7.588], [1.684, 5.71, 12.274], [10.173, 7.494, 12.409], [3.84, 1.743, 9.686], [8.404, 4.002, 11.585], [1.221, 5.871, 9.081], [8.337, 0.839, 11.815], [4.276, 4.999, 11.809], [1.097, 9.82, 9.409], [9.568, 4.893, 12.315], [4.566, 9.791, 5.313], [4.319, 6.324, 5.973], [0.387, 1.599, 12.939], [2.654, 5.742, 9.842], [6.723, 5.224, 22.135], [9.31, 3.471, 23.233], [4.06, 10.473, 23.226], [6.59, 10.791, 14.669], [9.312, 10.47, 23.231], [8.164, 1.724, 23.659], [5.314, 6.972, 21.65], [2.592, 6.973, 21.846], [1.476, 5.224, 22.137], [5.322, 6.765, 19.33], [8.42, 4.968, 15.857], [0.046, 3.462, 19.408], [9.31, 6.97, 23.232], [5.354, 5.226, 23.61], [9.119, 9.07, 19.144], [4.603, 2.671, 17.741], [0.104, 8.726, 23.599], [2.862, 5.321, 17.062], [8.066, 7.0, 18.316], [1.477, 8.724, 22.129], [1.23, 1.676, 20.052], [8.162, 5.224, 23.661], [5.73, 5.554, 17.534], [0.103, 5.219, 23.607], [9.42, 1.655, 18.918], [6.629, 1.97, 15.97], [2.264, 8.752, 18.123], [2.759, 1.62, 18.493], [3.678, 10.12, 18.699], [6.726, 8.719, 22.131], [0.428, 6.835, 17.909], [2.589, 3.476, 21.849], [6.561, 1.764, 20.155], [4.097, 4.935, 19.675], [1.673, 7.964, 16.367], [0.065, 3.466, 21.651], [5.54, 3.377, 19.465], [7.844, 6.97, 21.839], [3.361, 7.162, 18.876], [5.311, 3.482, 21.65], [6.727, 1.724, 22.131], [2.589, 10.474, 21.838], [-0.035, 10.532, 19.55], [5.353, 1.725, 23.598], [8.15, 1.58, 17.218], [5.372, 10.659, 19.626], [8.163, 8.716, 23.659], [1.249, 5.398, 19.958], [7.839, 3.475, 21.844], [2.913, 8.727, 23.656], [9.861, 3.841, 17.492], [4.06, 3.475, 23.236], [1.113, 8.678, 19.903], [1.474, 1.723, 22.132], [7.885, 10.008, 16.213], [2.913, 1.722, 23.657], [9.243, 5.098, 19.557], [0.062, 10.475, 21.646], [5.354, 8.724, 23.602], [7.458, 8.914, 17.821], [7.952, 5.019, 17.823], [2.913, 5.227, 23.666], [4.062, 6.974, 23.235], [9.907, 7.044, 19.547], [5.312, 10.469, 21.643], [6.851, 10.78, 18.274], [0.473, 6.024, 15.635], [6.55, 5.23, 19.959], [0.069, 6.969, 21.652], [1.884, 3.502, 18.52], [0.103, 1.719, 23.605], [7.836, 10.471, 21.849], [10.122, 4.506, 15.83], [4.698, 8.421, 15.742], [0.863, 6.918, 16.571], [3.413, 9.641, 16.081], [1.24, 10.565, 18.013], [4.437, 5.386, 16.289], [7.229, 3.22, 18.183], [5.758, 9.022, 14.55], [4.296, 6.798, 15.269], [6.217, 8.656, 19.846], [4.08, 1.817, 19.951], [9.47, 1.517, 15.658], [4.648, 3.978, 15.289], [0.411, 1.694, 14.69], [3.039, 1.492, 16.42], [5.566, 8.252, 17.317], [7.196, 0.766, 12.928], [1.587, 10.87, 14.98], [4.754, 1.115, 14.685], [0.681, 3.43, 14.95], [4.796, 2.35, 15.956], [2.615, 5.232, 18.8], [2.734, 10.833, 15.706]]}, "run_times": ["melt and quench of 2 cells with the learned potential PET-MAD, 64 runs (167 atoms): 2,628 to 5,734 s each on 4 vCPUs (AMD EPYC, Intel Xeon).", "r²SCAN relaxation, 127 runs (167 atoms): 89 to 947 s each on 16 vCPUs (AMD EPYC, Intel Xeon).", "HSE06 single point, 4 runs (167 atoms): 550 to 1,149 s each on 16 vCPUs (AMD EPYC, Intel Xeon)."]}